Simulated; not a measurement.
{"formula": "CoPt3", "space_group": "Pmm2", "property": "magnetic ground state among collinear orders", "method": {"name": "r²SCAN", "program": "dft", "known_error": "On metals of V to Ni other than oxides and halides in our tests, it told rightly whether a magnet has a net moment or is an antiferromagnet in 82 of 96, made strong magnets' net moments 14% too large on average, and gave moments to 13 of 22 that have no magnetic order. Its competing phases and elements may have used any of our builds. Put on one zero, their energies agreed within 0.13 meV per atom in nine of ten, but about one magnetic run in fifty ended in another state."}, "notes": ["The moments are spins alone, and a site's is that within a sphere whose radius is about 0.4 of its atom's shortest bond.", "A label such as Pt1 counts that element's sites, in the structure's order.", "The values with spin–orbit coupling rest on a further run, with no atom moved and the spins started along c. All the others leave it out.", "Moments that are too large can reverse the polarisation's sign, as they do in iron.", "r²SCAN puts the magnetic metals Cr, Fe and Co too low in energy beside many of their compounds, so one that has been made can seem unstable, most of all where that element is among its competing phases.", "In our tests r²SCAN made most magnetic metals' net moments too large, a few by over half. A weak moment can be several times too large, and even a large one may not be real."], "caution": "Some of these results are doubtful; see the notes after them.", "values": {"magnetic_order": "ferromagnetic", "kind_of_order_is_decided_in_this_method": false, "net_moment_μB_per_formula_unit": 3.18, "magnetisation_T": 0.64, "site_moments_μB": {"Co": 2.31, "Pt1": 0.29, "Pt2": 0.41, "Pt3": 0.31}, "spin_polarisation_at_fermi_level_percent": -46, "with_spin_orbit": {"sizes_of_spin_moments_μB": {"Co": 2.3, "Pt": 0.31}, "net_spin_moment_μB_per_formula_unit": 3.13}, "without_it_on_the_same_k_points": {"sizes_of_spin_moments_μB": {"Co": 2.31, "Pt": {"from": 0.29, "to": 0.4}}, "net_spin_moment_μB_per_formula_unit": 3.19}, "list_of_orders": [{"order": "parallel spins", "energy_meV_per_magnetic_atom": 0}, {"order": "spins opposed in none of the Co–Co pairs at 2.75 Å, none at 4.50 Å and all at 4.72 Å", "energy_meV_per_magnetic_atom": 9.9}, {"order": "spins opposed in none of the Co–Co pairs at 2.75 Å, half at 4.50 Å and all at 4.72 Å", "energy_meV_per_magnetic_atom": 24}, {"order": "spins opposed in none of the Co–Co pairs at 2.75 Å, all at 4.50 Å and all at 4.72 Å", "energy_meV_per_magnetic_atom": 51}, {"order": "spins opposed in all of the Co–Co pairs at 2.75 Å, none at 4.50 Å and none at 4.72 Å", "energy_meV_per_magnetic_atom": 53}]}, "measured": ["Measured on CoPt3 (Pm-3m): ordered moment 1.64 μB (for Co, polarized neutron diffraction).", "Measured on CoPt3 (L1_2 ordered, Pm-3m): ordered moment 1.64 μB (for Co, bulk, chemically ordered, polarized neutron scattering).", "Measured on CoPt3 (Pm-3m): saturation magnetisation 0.377 T.", "Measured on Co0.25Pt0.75 (Pm-3m): saturation moment per atom 0.7 μB.", "Measured on Co0.25Pt0.75 (Pm-3m): saturation moment per atom 0.61 μB."], "structure": {"cell": {"a": 2.744, "b": 4.507, "c": 4.716}, "sites": [["Co", "1a", 0, 0, 0], ["Pt", "1b", 0, 0.5, 0.3247], ["Pt", "1c", 0.5, 0, 0.4922], ["Pt", "1d", 0.5, 0.5, 0.8299]], "relaxed_in": "r²SCAN", "starting_structure": "a calculated one from the Alexandria database"}, "ground_state": {"method": "r²SCAN", "program": "dft", "energy_above_hull_meV_per_atom": 102}, "notes_on_the_results": {"notes": ["By their coarse meshes of k-points, the list's energies can be several meV off.", "The polarisation is averaged over about 0.1 eV, and is negative since it favours the minority spin.", "The crystal lies 102 meV per atom above another structure of this formula, a measured one (COD 1524398) in space group Pm-3m.", "The magnetic order is undecided, since the lowest states are too close to rank with confidence. One of them has opposed spins and no net moment, and the values are for another.", "No state is clearly lower than this one, of those found from 12 collinear starts. The list's distances and energies, per Co, are from rougher runs with fewer k-points, on the structure relaxed from parallel spins. With the two compared states relaxed and with the full k-points, the best other state lies 0.1 meV per Co lower. That is so slight that parallel spins are shown by convention. The list leaves out further states, from +78 up."]}}